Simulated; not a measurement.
{"title": "Li dissolved in Pd₂Si", "series": ["Guests in Pd₂Si, between the sites", "Guests in Pd₂Si, on the Pd site", "Guests in Pd₂Si, on the Si site", "Li in silicides, between the sites", "Li in silicides, on a metal's site", "Li in silicides, on a non-metal's site"], "method": "Plane-wave PAW DFT in our DFT code, in a neutral periodic cell of the ideal crystal, of fixed size, at 0 K, with no zero-point energy or spin–orbit coupling. The learned potential PET-OMat-S 1.0 proposed starting structures, and gives none of the values. r²SCAN relaxed them with quicker settings: a 2×2×2 k-mesh, a smearing of 0.2 eV, coarser grids, larger cores for a host's late metals, and plane waves that fade out around 390 eV. r²SCAN's energies are single points at those structures, on a 6×6×5 mesh (interpolated from a coarser one) with that cutoff at 390 eV and a search for lower electronic and magnetic states, and are extrapolated from a smearing of 0.1 eV to none. PBEsol, RPBE and optB86b-vdW gave single points on the coarse mesh, with spin only where r²SCAN has moments and with those structures stretched to each one's own lattice, and take r²SCAN's correction for the mesh.", "definitions": "A solution energy is that of putting one guest atom in the crystal, and is positive where that costs energy. The guest comes from body-centred cubic Li. A removed host atom goes to a reservoir at either of two limits. Each is where the host meets that pure element (face-centred cubic Pd; diamond-cubic Si) or, if that comes first, where the other element's vacancies cost nothing. Each method has its own limits, which are named as in r²SCAN. These are outer bounds, which ignore antisites, the host's other compounds and any that the guest would form. A relaxation volume is by how much the defect would swell the crystal at a fixed shape (which the bulk modulus also assumes), from the cell's pressure. The strain energy is roughly what that swelling would take off the solution energy, and hasn't been taken off. A route's highest saddle includes the making of any vacancy, and so is its activation energy in equilibrium, along its easiest direction. Routes and sites that aren't listed aren't compared, and may be lower.", "known_errors": "These solution energies haven't been checked against measurements. In compounds, activation energies were on average 51% off the measured ones, and 9 of 10 were too high. That misses our mark for the values. In tests, a final mesh 1.6 times as dense moved 9 solution energies by 0.03 eV on average (0.9% of their size, and 0.06 eV at most). Cells of twice the size moved 15 solution energies by 0.05 eV on average (1.4% of their size, and 0.19 eV at most). VASP in our DFT code's place moved 9 solution energies by 0.01 eV on average (0.3% of their size, and 0.03 eV at most).", "doubts": ["Some of these results are doubtful; see the notes after them."], "host": {"name": "Pd₂Si", "structure": "Fe₂P type", "space_group": "P-62m (189)", "r²SCAN lattice constants, Å": [6.468, 6.468, 3.505], "r²SCAN bulk modulus, GPa": 194, "supercell": "108 sites, at least 11.2 Å from their images", "formation energy, eV per atom": {"r²SCAN": -0.69, "PBEsol": -0.76, "RPBE": -0.66, "optB86b-vdW": -0.67}, "r²SCAN mean Bader charges, e": {"Pd": -0.39, "Si": 0.78}, "r²SCAN chemical potentials, in eV from the pure elements'": {"Pd-rich": {"Pd": 0.0, "Si": -2.08}, "Si-rich": {"Pd": -1.04, "Si": 0.0}}}, "sites": {"on the Pd site": {"solution energy, eV": {"against pure Pd": {"r²SCAN": -0.05, "PBEsol": 0.03, "RPBE": -0.07, "optB86b-vdW": -0.01}, "Pd-rich": {"r²SCAN": -0.05, "PBEsol": 0.03, "RPBE": -0.07, "optB86b-vdW": -0.01}, "Si-rich": {"r²SCAN": -1.08, "PBEsol": -1.12, "RPBE": -1.06, "optB86b-vdW": -1.02}}, "agreement": "r²SCAN, PBEsol, RPBE and optB86b-vdW put its value against pure Pd from -0.07 to 0.03 eV, a spread of 200% of r²SCAN's value, and differ on its sign.", "in r²SCAN": {"guest's nearest atoms' distances, Å": {"Si": [2.68, 2.77, 2.78, 2.78, 2.78], "Pd": [2.75, 2.75, 2.82, 2.82, 2.82, 2.83, 3.24, 3.27, 3.36, 3.36]}, "guest's Bader charge, e": 0.87, "guest's Bader volume, Å³": 3.3, "guest's moment, μB": 0.0, "relaxation volume, Å³": 0.5, "those distances in the perfect crystal, Å": {"Si": [2.55, 2.65, 2.65, 2.65, 2.65], "Pd": [2.82, 2.82, 2.85, 2.85, 2.85, 2.85]}, "guest's distance from the site, Å": 0.05, "largest move of a host atom, Å": 0.17, "strain energy of the fixed cell, eV": 0.0, "atoms around the guest (x y z from it, Å)": "Si -2.68 0.00 0.00; Pd 2.10 -0.01 -1.78; Pd 2.11 -0.01 1.77; Si 0.65 1.92 1.89; Si 0.65 1.92 -1.89; Si 0.65 -1.93 1.89; Si 0.65 -1.93 -1.89; Pd -1.72 1.46 1.69; Pd -1.72 1.46 -1.70; Pd -1.72 -1.47 1.69; Pd -1.72 -1.47 -1.69; Pd 2.43 2.14 0.00; Pd 2.46 -2.17 0.00; Pd -0.51 3.32 0.00; Pd -0.49 -3.33 0.00; Pd -0.07 0.00 3.48; Pd -0.07 0.00 -3.49", "each Wyckoff site's energy over the lowest, with the quicker settings, eV": [["3f", 0.56], ["3g", 0.0]]}}, "on the Si site": {"solution energy, eV": {"against pure Si": {"r²SCAN": 0.64, "PBEsol": 1.11, "RPBE": 0.52, "optB86b-vdW": 0.77}, "Pd-rich": {"r²SCAN": -1.43, "PBEsol": -1.18, "RPBE": -1.47, "optB86b-vdW": -1.26}, "Si-rich": {"r²SCAN": 0.64, "PBEsol": 1.11, "RPBE": 0.52, "optB86b-vdW": 0.77}}, "agreement": "r²SCAN, PBEsol, RPBE and optB86b-vdW put its value against pure Si from 0.52 to 1.11 eV, a spread of 92% of r²SCAN's value.", "in r²SCAN": {"guest's nearest atoms' distances, Å": {"Pd": [2.49, 2.49, 2.5, 2.77, 2.77, 2.77, 2.77, 2.78, 2.78], "Si": [3.15, 3.17]}, "guest's Bader charge, e": 0.85, "guest's Bader volume, Å³": 3.1, "guest's moment, μB": 0.0, "relaxation volume, Å³": 1.7, "those distances in the perfect crystal, Å": {"Pd": [2.41, 2.41, 2.41, 2.65, 2.65, 2.65, 2.65, 2.65, 2.65]}, "guest's distance from the site, Å": 0.01, "largest move of a host atom, Å": 0.35, "strain energy of the fixed cell, eV": 0.0, "atoms around the guest (x y z from it, Å)": "Pd 1.59 -1.91 0.00; Pd 0.86 2.34 0.00; Pd -2.46 -0.42 0.00; Pd -1.40 1.62 1.76; Pd -0.70 -2.02 1.75; Pd -0.70 -2.02 -1.76; Pd -1.40 1.62 -1.77; Pd 2.11 0.41 1.76; Pd 2.11 0.40 -1.77; Si 0.00 0.00 3.15; Si 0.00 0.00 -3.17", "each Wyckoff site's energy over the lowest, with the quicker settings, eV": [["2c", 0.0], ["1b", 0.76]]}}, "added, as an interstitial": {"solution energy, eV": {"r²SCAN": -0.35, "PBEsol": -0.14, "RPBE": -0.39, "optB86b-vdW": -0.23}, "agreement": "r²SCAN, PBEsol, RPBE and optB86b-vdW put it from -0.39 to -0.14 eV, a spread of 71% of r²SCAN's value.", "in r²SCAN": {"form": "The guest lies off the sites, 1.75 Å from the nearest. Empty or shared sites: Si (1.8 Å from the guest), Si (1.8 Å from the guest). An atom of Si (2.6 Å from the guest) lies off the sites, 2.4 Å from an atom of Pd. An atom of Si (2.6 Å from the guest) lies off the sites, 2.4 Å from an atom of Pd.", "guest's nearest atoms' distances, Å": {"Pd": [2.43, 2.43, 2.43, 2.87, 2.88, 2.88, 2.88, 2.88, 2.88], "Si": [2.56, 2.56]}, "guest's Bader charge, e": 0.84, "guest's Bader volume, Å³": 3.0, "guest's moment, μB": 0.0, "relaxation volume, Å³": 12.9, "atoms around the guest (x y z from it, Å)": "Pd 2.36 -0.58 0.00; Pd -0.68 2.34 0.00; Pd -1.69 -1.75 0.00; Si 0.00 0.00 2.56; Si 0.00 0.00 -2.56; Pd 0.77 -2.14 1.76; Pd 0.77 -2.14 -1.76; Pd -2.24 0.41 1.76; Pd -2.24 0.41 -1.76; Pd 1.47 1.74 1.76; Pd 1.47 1.74 -1.76", "strain energy of the fixed cell, eV": 0.07}}}, "compared": {"Pd-rich": {"lowest of these sites": {"r²SCAN": "Si site", "PBEsol": "Si site", "RPBE": "Si site", "optB86b-vdW": "Si site"}, "each route's highest saddle over the guest on its lowest site, eV": {"by Pd vacancies": {"r²SCAN": 4.09, "PBEsol": 4.35, "RPBE": 3.87, "optB86b-vdW": 4.08}}}, "Si-rich": {"lowest of these sites": {"r²SCAN": "Pd site", "PBEsol": "Pd site", "RPBE": "Pd site", "optB86b-vdW": "Pd site"}, "each route's highest saddle over the guest on its lowest site, eV": {"by Pd vacancies": {"r²SCAN": 1.66, "PBEsol": 1.99, "RPBE": 1.48, "optB86b-vdW": 1.83}}}}, "notes_on_the_results": {"doubts": ["The route by Pd vacancies has doubts, which its own record lists."]}, "run_times": ["r²SCAN relaxation of the perfect supercell, in our DFT code (108 atoms): 83 s on 16 vCPUs (AMD EPYC).", "r²SCAN single points at the full cutoff, on the fine mesh with a search for lower electronic states, and on the coarse mesh, in our DFT code, 4 runs (108 to 109 atoms): 27 to 41 s each on one H100.", "single points in PBEsol, RPBE, optB86b-vdW, in our DFT code, 4 runs (108 to 109 atoms): 9 to 11 s each on one H100.", "relaxations of a reference crystal or molecule in each functional, in our DFT code, 8 runs (1 to 9 atoms): 5 to 43 s each on 8 vCPUs (AMD EPYC, Intel Xeon).", "a search for single sites' forms with the learned potential PET-OMat-S 1.0, which only proposes structures, 2 runs (108 atoms): 68 to 73 s each on 4 vCPUs (Intel Xeon).", "r²SCAN relaxations of one site, in our DFT code, 2 runs (108 atoms): 175 to 216 s each on 8 vCPUs (AMD EPYC 9755, Intel Xeon 6975P-C).", "a search for forms and paths with the learned potential PET-OMat-S 1.0, which only proposes structures (109 atoms): 10,071 s on 8 vCPUs (AMD EPYC).", "a stretch of the search for the lowest path, which is many r²SCAN relaxations and elastic bands, in our DFT code (109 atoms): 385 s on one H100."]}